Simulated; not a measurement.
{"formula": "Mg2SnO4", "space_group": "Imma", "property": "point defect", "of": {"defect": "interstitial Sn"}, "method": {"name": "HSE06 supercell at one k-point, with the atoms held where r²SCAN left them after a search in PBEsol, and corrected for its size", "program": "VASP 6.6.1, with our DFT code for the band gap and the permittivities, and pydefect 0.10.1 for the correction"}, "notes": ["Charges from +4 to 0 were calculated, in a supercell of 84 atoms whose images lie 10.5 Å apart. There, at one mean-value k-point, away from Γ, VASP relaxed 19 defect structures with PBEsol, and then, with r²SCAN, the best at each charge that the defect held. A relaxation stops, often at its first step in the second functional, once it is predicted to gain under 4 meV more in the first or 8 meV in the second, and that gain is counted. One that runs out of steps may have up to 50 meV left. The size correction (after Kumagai and Oba) uses a static permittivity of 7.5 to 8.8 by axis.", "Only its likeliest places were calculated, so a lower one may have been missed. Only the nearest neighbours are listed, so longer bonds may be left out.", "The remaining notes are on the crystal's structure and ground state.", "The gap in r²SCAN is typically 20 to 30% too narrow, by our tests."], "caution": "Some of these results are doubtful; see the notes after them.", "values": {"host_band_gap_eV": 4.48, "stable_charges": null, "transition_levels": [{"charges": "+4/+2", "above_valence_band_eV": 2.58, "below_conduction_band_eV": 1.9}, {"charges": "+2/+1", "above_valence_band_eV": null, "below_conduction_band_eV": null}, {"charges": "+1/0", "above_valence_band_eV": null, "below_conduction_band_eV": null}]}, "structure": {"cell": {"a": 6.046, "b": 6.216, "c": 8.596}, "sites": [["Mg", "4c", 0.25, 0.25, 0.25], ["Mg", "4e", 0, 0.25, 0.6371], ["Sn", "4a", 0, 0, 0], ["O", "8h", 0, 0.0181, 0.2357], ["O", "8i", 0.2334, 0.25, 0.0037]], "relaxed_in": "r²SCAN", "starting_structure": "a calculated one from the Materials Project"}, "ground_state": {"method": "r²SCAN", "program": "our DFT code", "energy_above_hull_meV_per_atom": 10, "magnetic_order": "none"}, "notes_on_the_results": {"notes": ["VASP then ran HSE06 on five of the defect's structures and on the perfect cell, with the atoms held. Those are the states that were stable in r²SCAN or might become so, and the hybrid hasn't tested any other charge. The valence-band top is the perfect cell's highest level, moved by r²SCAN's step from its k-point to the true top, and the gap of 4.5 eV is HSE06's by our DFT code. These values leave out spin–orbit coupling, which hardly changes the ground state's gap.", "As the Fermi level rises through the gap, the defect's charge seems to go from +4 to +2, then +1, then 0. (+4/+2) lies 2.58 eV above the valence-band top and 1.90 eV below the conduction-band bottom. It takes more than one electron at once (negative U), and there the charge +3 lies 0.35 eV higher. (+2/+1) isn't settled: at a charge of +1, no state was found that holds its electron, but with a calculated band mass of 0.33 free-electron masses that would be bound too tightly for a hydrogen-like model. (+1/0) isn't settled: at a charge of +1, no state was found that holds its electron, but with a calculated band mass of 0.33 free-electron masses that would be bound too tightly for a hydrogen-like model. It isn't known whether the defect can turn negative.", "Counting from the valence-band top, the study from r²SCAN's energies, in the same gap, has (+4/+2) at 2.61 eV; (+2/+1) not settled; (+1/0) not settled. Not all of that study's levels are settled.", "At a charge of +2, it has 5 O at 2.05 to 2.45 Å, and one Mg atom has moved 1.5 Å away from it. At a charge of +4, it has 6 O at 1.98 to 2.30 Å, and one Mg atom has moved 1.8 Å away from it.", "In HSE06 some of the charge is in a band at a charge of +1, so that state is left out.", "These further numbers aren't settled. A state at a charge of +1 isn't counted, since some of the charge is in a band. If it is counted, then by HSE06's own states, at +4, +3, +2, +1 and 0, the metastable (+1/0) lies 0.39 eV below the conduction-band bottom, (+2/0) lies 0.06 eV below the conduction-band bottom and (+2/+1) lies 0.28 eV inside the conduction band. The energy of so spread an electron depends on the cell. At its one k-point, the perfect crystal's lowest empty level lies 0.78 eV above the conduction-band bottom, and the electron gains up to 0.13 eV by exchange with itself.", "HSE06 often makes so wide a gap too narrow, by a few tenths of an eV or, in the widest, by over 2 eV, so levels may lie further from one edge or both than is given, and one just inside the true gap may be missed.", "The remaining notes are on the crystal's structure and ground state.", "The crystal lies 10 meV per atom above another structure of this formula, one from Alexandria in space group P4_122."], "on_the_method": {"known_error": "This sort of defect wasn't checked systematically, but donors' levels deeper than 0.1 eV were 0.3 eV from measured ones on average, and anion vacancies' 0.5 eV."}}, "run_times": {"this_property": ["Our DFT code, r²SCAN single point (14 atoms, 4×4×4 k-mesh): 9 s on 4 vCPUs (AMD EPYC).", "Our DFT code, HSE06 single point with band energies (14 atoms, 3×3×3 k-mesh, bands at 1 k-point): 14 s on 16 vCPUs (AMD EPYC).", "Our DFT code, r²SCAN single point with band energies (14 atoms, 5×5×5 k-mesh, bands at 4 k-points): 11 s on 4 vCPUs (AMD EPYC).", "Our DFT code, r²SCAN DFPT Γ-point phonons, permittivity and Born charges with their ground state (14 atoms, 4×4×4 k-mesh, further k-points of its own for the field's response): 23 s on 16 vCPUs (AMD EPYC).", "pydefect, finite-size charge corrections, 21 runs: 2 to 4 s each on 4 vCPUs (AMD EPYC), summing to 69 s.", "Its runs, timed or not, include those on the perfect crystal, and the semilocal search for the defect's structures."]}}